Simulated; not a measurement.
{"formula": "Zr2RhIrGe2", "space_group": "Pmc2_1", "property": "electric field gradients and quadrupole couplings", "method": {"name": "r²SCAN", "program": "dft", "known_error": "These runs use's own PAW data, which differ from the ground state's."}, "notes": ["The gradients are for atoms at rest. Vzz is the tensor's principal value of largest size. A coupling is the size of eQVzz/h, for the isotope's tabulated quadrupole moment Q (Stone, IAEA, INDC(NDS)-0833, 2021). A site's number counts its element's sites in the structure's order.", "Spin–orbit coupling is left out, which can move the gradients at and beside Ir. In our tests it moved some heavy elements' by next to nothing, and Bi's in Bi₂Se₃ by over half."], "caution": "Some of these results are doubtful; see the notes after them.", "structure": {"cell": {"a": 4.022, "b": 7.549, "c": 6.617}, "sites": [["Zr", "2a", 0, 0.0594, 0], ["Zr", "2b", 0.5, 0.4396, 0.0406], ["Rh", "2a", 0, 0.3159, 0.373], ["Ir", "2b", 0.5, 0.1841, 0.6676], ["Ge", "2a", 0, 0.3663, 0.7526], ["Ge", "2b", 0.5, 0.1351, 0.2891]], "relaxed_in": "r²SCAN", "starting_structure": "a guess, made by putting other elements into another crystal's structure, and relaxing or resizing it with learned potentials"}, "values": {"sites": {"Zr1": {"Vzz_1e21_V_per_m2": -4.06, "asymmetry": 0.01, "isotope": "91Zr", "quadrupole_coupling_size_MHz": 17.3, "highest_NQR_line_MHz": 5.18}, "Zr2": {"Vzz_1e21_V_per_m2": -4.85, "asymmetry": 0.1, "isotope": "91Zr", "quadrupole_coupling_size_MHz": 20.6, "highest_NQR_line_MHz": 6.17}, "Rh": {"Vzz_1e21_V_per_m2": -3.15, "asymmetry": 0.65}, "Ir": {"Vzz_1e21_V_per_m2": -8.39, "asymmetry": 0.81, "Vzz_axis": "at 55° to its shortest bond (to Ge)", "isotope": "191Ir", "quadrupole_coupling_size_MHz": 165, "highest_NQR_line_MHz": 91.4}, "Ge1": {"Vzz_1e21_V_per_m2": -1.0, "asymmetry": 0.56, "isotope": "73Ge", "quadrupole_coupling_size_MHz": 4.75, "highest_NQR_line_MHz": 0.771}, "Ge2": {"Vzz_1e21_V_per_m2": 1.44, "asymmetry": 0.16, "isotope": "73Ge", "quadrupole_coupling_size_MHz": 6.84, "highest_NQR_line_MHz": 1.14}}}, "ground_state": {"method": "r²SCAN", "program": "dft", "energy_above_hull_meV_per_atom": 0, "magnetic_order": "none"}, "notes_on_the_results": {"notes": ["By Löwdin's projections in the DFT code, Ir's d orbitals hold 8.03 electrons, and dxy + dx²−y² − (dxz + dyz)/2 − dz² is +0.01, with z along the axis of Vzz. These counts move charge from anions to cations, so they compare only between sites with like neighbours, and to about 0.03 electron. A positive imbalance makes Vzz more positive, but uneven p orbitals, which aren't counted, often outweigh it.", "The gradient at Ir is less sure than the known error says.", "At Zr1, Zr2, Rh, Ge1 and Ge2, a coarser mesh of k-points may change the gradient by up to a quarter, or by 0.04 × 10²¹ V/m² where it is small.", "Where the asymmetry is near 1, Vzz's sign and axis say little."]}, "run_times": {"this_property": ["r²SCAN single point with electric field gradients (12 atoms, 924 k-points): 78 s on 4 vCPUs (Intel Xeon).", "r²SCAN single point with electric field gradients on a coarser k-mesh as a check (12 atoms, 450 k-points): 63 s on 4 vCPUs (Intel Xeon).", "r²SCAN single point (12 atoms, 450 k-points): 27 s on 16 vCPUs (AMD EPYC).", "Together these used 17 vCPU-minutes."]}}